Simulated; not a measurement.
{"formula": "Fe6Ga2C", "space_group": "P4/mmm", "property": "magnetic ground state among collinear orders", "method": {"name": "r²SCAN", "program": "dft", "known_error": "On metals of V to Ni other than oxides and halides in our tests, it told rightly whether a magnet has a net moment or is an antiferromagnet in 82 of 96, made strong magnets' net moments 14% too large on average, and gave moments to 13 of 22 that have no magnetic order. Its competing phases and elements may have used any of our builds. Put on one zero, their energies agreed within 0.13 meV per atom in nine of ten, but about one magnetic run in fifty ended in another state."}, "notes": ["The moments are spins alone, and a site's is that within a sphere whose radius is about 0.4 of its atom's shortest bond.", "A label such as Fe1 counts that element's sites, in the structure's order.", "Moments that are too large can reverse the polarisation's sign, as they do in iron.", "r²SCAN puts the magnetic metals Cr, Fe and Co too low in energy beside many of their compounds, so one that has been made can seem unstable, most of all where that element is among its competing phases.", "In our tests r²SCAN made most magnetic metals' net moments too large, a few by over half. A weak moment can be several times too large, and even a large one may not be real."], "caution": "Some of these results are doubtful; see the notes after them.", "structure": {"cell": {"a": 3.861, "c": 7.021}, "sites": [["Fe", "2e", 0, 0.5, 0.5], ["Fe", "2f", 0, 0.5, 0], ["Fe", "2g", 0, 0, 0.2769], ["Ga", "2h", 0.5, 0.5, 0.2541], ["C", "1a", 0, 0, 0]], "relaxed_in": "r²SCAN", "starting_structure": "a calculated one from the Materials Project"}, "values": {"magnetic_order": "ferrimagnetic", "kind_of_order_is_decided_in_this_method": true, "net_moment_μB_per_formula_unit": 5.52, "magnetisation_T": 0.61, "site_moments_μB": {"Fe1": 2.75, "Fe2": -2.23, "Fe3": 2.42, "Ga": -0.04, "C": -0.04}, "spin_polarisation_at_fermi_level_percent": -8, "list_of_orders": [{"order": "the ground state's order (spins opposed in none of the Fe1–Fe3 pairs at 2.51 Å, none of the Fe2–Fe2 pairs at 2.67 Å, all of the Fe2–Fe3 pairs at 2.73 Å and none of the Fe3–Fe3 pairs at 3.95 Å)", "energy_meV_per_magnetic_atom": -12.5}, {"order": "spins opposed in none of the Fe1–Fe3 pairs at 2.51 Å, all of the Fe2–Fe2 pairs at 2.67 Å, half of the Fe2–Fe3 pairs at 2.73 Å and none of the Fe3–Fe3 pairs at 3.95 Å", "energy_meV_per_magnetic_atom": -6.2}, {"order": "parallel spins", "energy_meV_per_magnetic_atom": 0}, {"order": "spins opposed in all of the Fe1–Fe3 pairs at 2.51 Å, none of the Fe2–Fe2 pairs at 2.67 Å, none of the Fe2–Fe3 pairs at 2.73 Å and none of the Fe3–Fe3 pairs at 3.95 Å", "energy_meV_per_magnetic_atom": 181}]}, "ground_state": {"method": "r²SCAN", "program": "dft", "energy_above_hull_meV_per_atom": 105}, "notes_on_the_results": {"notes": ["By their coarse meshes of k-points, the list's energies can be several meV off.", "The polarisation is averaged over about 0.1 eV, and is negative since it favours the minority spin.", "Spins are parallel out to 2.49 Å, and opposed in all of the Fe2–Fe3 pairs at 2.74 Å and in none of the Fe3–Fe3 pairs at 3.13 Å.", "This is the lowest state found from 33 collinear starts. The list's distances and energies, per Fe, are from rougher runs with fewer k-points, on the structure relaxed from parallel spins. With the two compared states relaxed and with the full k-points, this state lies 26 meV per Fe below parallel spins. The list leaves out further states, from +15.3 up.", "This order ends lower than in the list, after a relaxation that strains the crystal by up to 3.4%."]}}